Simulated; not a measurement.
{"title": "Co-reactant's ligand exchange, on α-cristobalite SiO₂(101) with 4.9 single silanols per nm²: first MoOCl₄ binds at O–H and loses Cl as HCl; and in this step H₂O replaces the grafted group's Cl with OH, releasing HCl, helped by one H₂O from the gas, which passes the proton on", "sort": "co-reactant's ligand exchange", "process": "Steps of this sort occur in a co-reactant's half-cycle of atomic layer deposition. These molecules and this surface are one of many combinations that were calculated for comparison, and need not be a working process.", "equation": "O–MoOCl₃* + H₂O + H₂O → O–MoOCl₂(OH)* + HCl + H₂O", "notation": "A star marks what is bound to the surface. The atoms before a grafted atom count the surface's hydrogens that its ligands have taken, and it may be bonded to more. Energies from the gas include the helping molecule's own adsorption.", "surface": "α-cristobalite SiO₂(101) with 4.9 single silanols per nm², carrying the product of O–H* + MoOCl₄ → O–MoOCl₃* + HCl. Its Mo atom is bonded to one O of the face's own", "molecules": ["MoOCl₄, tetrachlorooxomolybdenum", "H₂O, water", "HCl, hydrogen chloride"], "series": [{"series": "on α-cristobalite SiO₂(101) with 4.9 single silanols per nm²: first MOCl₄ binds at O–H and loses Cl as HCl; and in this step H₂O replaces the grafted group's Cl with OH, releasing HCl, helped by one H₂O from the gas, which passes the proton on", "what_changes": "the central atom M", "here": "Mo"}, {"series": "on α-cristobalite SiO₂(101) with 4.9 single silanols per nm²: first a precursor of Mo binds at O–H and loses Cl as HCl; and in this step H₂O replaces the grafted group's Cl with OH, releasing HCl, helped by one H₂O from the gas, which passes the proton on", "what_changes": "the rest of the precursor", "here": "MoOCl₄"}, {"series": "on α-cristobalite SiO₂(101) with 4.9 single silanols per nm²: first MoOCl₄ binds at O–H and loses Cl as HCl; and in this step H₂O replaces the grafted group's Cl with OH, releasing HCl, with or without a helper, whose own adsorption counts in energies from the gas", "what_changes": "the helping molecule", "here": "one H₂O from the gas, which passes the proton on"}], "method": {"slab": "The slab was cut from the bulk crystal, with two sheets of tetrahedra. Its lowest layers are held at the bulk's places, and their cut bonds are capped with H. Its top was annealed with the learned potential PET-MAD-S 1.6, and r²SCAN+rVV10 then chose among several forms. The cell has r²SCAN+rVV10's own lattice constants. For this record DFT relaxed all but the 40 held atoms of the slab's 116 (MoSi₃₂H₁₅O₆₅Cl₃), in a periodic cell of 12.86 by 12.86 Å at 99° (1.63 nm²) that is 25 Å high.", "dft": "Plane-wave PAW DFT in our DFT code, with a cutoff of 540 eV (around which the plane waves fade out), the Γ point alone, Gaussian smearing of 0.01 eV and a dipole correction. Each gas is one molecule in a box, at the same cutoff. Structures were converged on r²SCAN+rVV10's own forces, to 0.03 eV/Å unless a doubt says otherwise, by our optimiser, in which a learned potential only chooses the next point. Each energy is then a single point with a search for lower electronic states, magnetic ones included. The values in HSE06-D3(BJ), rev-vdW-DF2, RPBE and ωB97M-V are such single points on r²SCAN+rVV10's structures, and not those methods' own minima or saddles. RPBE has no dispersion term, so can put a state that dispersion binds, as it does a large adsorbed molecule, far too high. The values on a finer k-mesh are single points on the same structures. VASP 6.6.1 repeated r²SCAN+rVV10's single points, with its own PAW datasets and a cutoff of 600 eV.", "search": "Paths were searched with the potential PET-MAD (PET-MAD-S 1.6, learned from r²SCAN without spin), with D3(BJ) added. From 3 choices of reacting atoms it relaxed 224 poses with the bonds half made, tried to climb from 44 of them to saddles, and drove the bonds from 20 other starts, and found 27 paths, repeats included. A second learned potential made 192 further searches for saddles and relaxed 200 poses of the adsorbed gas. The path that is given began as the second potential's proposal. 4 of the lowest paths were then tried in DFT. The record gives one that runs downhill from the gas if there is one, and otherwise the lowest, preferring those without side reactions. A lower path, or another reaction altogether, may exist. Any barrier between the gas and the path's start wasn't searched for in DFT.", "clusters": "A value “on a cluster” is the slab's in ωB97M-V, plus the named method's less ωB97M-V's on H5Cl3MoO4, which is cut from each structure around the reacting atoms, with H on its 1 cut bonds. A gas is its own cluster. Those runs are our DFT code's, all-electron and scalar-relativistic, with the functionals in x2c-TZVPPall with added diffuse functions, and with no counterpoise correction. CCSD(T) is on restricted Hartree–Fock orbitals, with a frozen core and frozen natural orbitals, in x2c-TZVPPall, and MP2 adds the step to x2c-QZVPPall with diffuse functions, without extrapolating. Whatever the cluster leaves out, such as most of a molecule's binding by dispersion, stays the hybrid's. As a test of the cut, the change from r²SCAN+rVV10 to ωB97M-V in the reaction energy differs by 0.03 eV between cluster and slab, or 11% of that value.", "zero_point_terms": "They are harmonic, from the vibrations of 12 atoms at and around the reacting bonds, with all the others held. Each is for r²SCAN+rVV10's own states, and needn't suit a method whose value is between others.", "warnings": "The optimiser's points go through the program's interface for dynamics, which can warn of a trajectory's energy whenever the search jumps to an unrelated structure. A real change of electronic state at a given structure shows against its single point, and is then listed as a doubt."}, "known_errors": ["This sort of step missed our check against measurements. Against 4 measured apparent activation energies, of silanes with silica's OH and of water with Al–CH₃, with zero-point terms added, r²SCAN+rVV10 was off by 0.27 eV on average (31% of their mean size), and too low in 2. On the same structures the error was 0.26 eV (30%) in HSE06-D3(BJ), 0.28 eV (33%) in rev-vdW-DF2, 0.48 eV (56%) in RPBE. Of 5 differences over 0.3 eV between those cases, r²SCAN+rVV10 had the right sign in 3, and was off by 0.45 eV (55%) on average. One reference was measured in supercritical CO₂, and one is our slope through two measured rates. No barrier of a metal precursor, or on a nitride, was checked. As a rough test of energies, one molecule's ligand exchanges in r²SCAN+rVV10 released this share of a whole cycle's measured heat, which includes the film's condensation: 72% for Al₂O₃.", "In 97 random steps of this kind, searched with one potential, a second search with twice the tries found a path more than 0.1 eV lower, or one with no barrier, in 16, where barriers averaged 0.9 eV. Three slower ones hadn't ended, and neither search can find a mechanism that wasn't among its routes.", "On our structures, mostly of non-metals, VASP's single points repeated 133 of r²SCAN+rVV10's barriers to 0.008 eV on average (1% of their mean size), and 159 reaction energies to 0.012 eV (1%). A finer k-mesh moved such values by under 0.01 eV on average (under 1%), and by 0.17 eV at most.", "Energies are electronic ones, extrapolated to no smearing, with no zero-point, thermal or entropy terms and no spin–orbit coupling. They hold for this slab and coverage, and the slab's size wasn't varied for this case."], "doubts": ["Some of these results are doubtful; see the notes after them."], "reacting_bonds": {"site_and_mechanism": "at the grafted Mo, with H₂O passing the proton on", "bonds_to_form": ["H118–O120", "H121–Cl116", "Mo112–O117"], "bonds_to_break": ["O120–H121", "O117–H118"], "bonds_free_to_break_or_stay": ["Mo112–Cl116"]}, "outcome": "No saddle was found. The atoms were dragged into the product's bonding, and fell out of it when they were let go. So as far as it was followed, the step needs only the rise to the products apart. The rest of the way to the gas wasn't calculated.", "values": [{"quantity": "rise with no saddle", "definition": "The energy of the products apart less that of the adsorbed complex. r²SCAN+rVV10 found no saddle on the way. The other methods didn't test for one.", "eV": {"r²SCAN+rVV10": 1.82, "CCSD(T) on a cluster": null, "HSE06-D3(BJ)": 1.69, "rev-vdW-DF2": 1.64, "RPBE": 0.74, "ωB97M-V": 1.57, "r²SCAN+rVV10 on a finer k-mesh": 1.82, "r²SCAN+rVV10 in VASP": 1.84}, "agreement": "The slab's 4 methods with dispersion span 0.25 eV, or 14% of r²SCAN+rVV10's value.", "zero_point_term_to_add_eV": {"r²SCAN+rVV10": -0.3}}, {"quantity": "adsorption energy", "definition": "The energy of the adsorbed complex less that of the reactants apart. It's negative where the gas binds, before it reacts. Only places near the reacting sites were searched.", "eV": {"r²SCAN+rVV10": -1.55, "CCSD(T) on a cluster": null, "HSE06-D3(BJ)": -1.38, "rev-vdW-DF2": -1.42, "RPBE": -0.67, "ωB97M-V": -1.31, "r²SCAN+rVV10 on a finer k-mesh": -1.55, "r²SCAN+rVV10 in VASP": -1.58}, "agreement": "The slab's 4 methods with dispersion agree on the sign, and span 0.24 eV, or 15% of r²SCAN+rVV10's value. RPBE, without dispersion, has the same sign as r²SCAN+rVV10.", "zero_point_term_to_add_eV": {"r²SCAN+rVV10": 0.23}}, {"quantity": "reaction energy", "definition": "The energy of the products apart less that of the reactants apart. It's negative where the step releases energy. The surface after was relaxed from this path's end, and may not be in its lowest form.", "eV": {"r²SCAN+rVV10": 0.27, "CCSD(T) on a cluster": null, "HSE06-D3(BJ)": 0.32, "rev-vdW-DF2": 0.22, "RPBE": 0.07, "ωB97M-V": 0.26, "r²SCAN+rVV10 on a finer k-mesh": 0.27, "r²SCAN+rVV10 in VASP": 0.26}, "agreement": "The slab's 4 methods with dispersion agree on the sign, and span 0.10 eV, or 37% of r²SCAN+rVV10's value. RPBE, without dispersion, has the same sign as r²SCAN+rVV10.", "zero_point_term_to_add_eV": {"r²SCAN+rVV10": -0.07}}, {"quantity": "reaction energy to the lowest product found", "definition": "The same equation's energy, to the lowest product of a separate search over sites and conformers, which a learned potential proposed and DFT relaxed. No path to that product was calculated. This case's series take this value. Its route or site, before it relaxed: at the grafted Mo, with H₂O passing the proton on. In it Mo112 is bonded to O113, O117, O106, Cl114 and Cl116; O117 is bonded to H119 and Mo112.", "eV": {"r²SCAN+rVV10": -0.12, "HSE06-D3(BJ)": -0.04, "rev-vdW-DF2": -0.11, "RPBE": -0.01, "ωB97M-V": -0.15, "r²SCAN+rVV10 on a finer k-mesh": -0.12, "r²SCAN+rVV10 in VASP": -0.15}, "agreement": "The slab's 4 methods with dispersion agree on the sign, and span 0.11 eV, or 92% of r²SCAN+rVV10's value."}], "notes": ["CCSD(T) on a cluster gave no energy for the surface before the step and the surface after the step. Its T₁ diagnostic of 0.025 is too large for one reference to be trusted."], "states": {"about": "All of these are r²SCAN+rVV10's, unless a key names another method. An atom's number is its place in the cell, and a bonded neighbour is any atom within about 1.3 times the sum of the covalent radii, which at a saddle can be a mere contact. Energies count from the surface before the step, with any arriving gas far away. Stiff vibrations are the harmonic ones above 1300 cm⁻¹, of the atoms around the reacting bonds alone. A slab's gap and edges are those of the whole thin slab at its k-points, surface states and underside included, so they aren't the material's own. Where a molecule has no bound empty level, its LUMO is a state of its box. The dipole is the whole cell's, and is positive where its positive end is on top.", "in_order": [{"state": "the surface before the step", "is": "a minimum", "lengths_Å": {"Mo112–Cl116": 2.32}, "bonded_neighbours_Å": {"Mo112": "O113 1.65, O106 1.84, Cl115 2.31, Cl116 2.32, Cl114 2.33", "Cl116": "Mo112 2.32"}, "bader_charges_e": {"Mo112": 2.55, "Cl116": -0.5}, "gap_eV": {"r²SCAN+rVV10": 2.03, "HSE06-D3(BJ)": 2.95}, "band_edges_from_the_vacuum_eV": {"r²SCAN+rVV10": {"highest_filled": -8.14, "lowest_empty": -6.11}, "HSE06-D3(BJ)": {"highest_filled": -8.8, "lowest_empty": -5.85}}, "dipole_e_Å": -0.1}, {"state": "the first arriving gas", "is": "a molecule of H₂O", "lengths_Å": {"O117–H118": 0.96}, "stiff_vibrations_per_cm": [1642, 3811, 3913], "bonded_neighbours_Å": {"O117": "H118 0.96, H119 0.96", "H118": "O117 0.96"}, "bader_charges_e": {"O117": -1.13, "H118": 0.57}, "homo_lumo_gap_eV": {"r²SCAN+rVV10": 7.22, "HSE06-D3(BJ)": 7.97}}, {"state": "the second arriving gas", "is": "a molecule of H₂O", "lengths_Å": {"O120–H121": 0.96}, "stiff_vibrations_per_cm": [1642, 3811, 3913], "bonded_neighbours_Å": {"O120": "H121 0.96, H122 0.96", "H121": "O120 0.96"}, "bader_charges_e": {"O120": -1.13, "H121": 0.57}, "homo_lumo_gap_eV": {"r²SCAN+rVV10": 7.22, "HSE06-D3(BJ)": 7.97}}, {"state": "the adsorbed complex", "is": "a minimum off the path, the lowest that was found with the gas whole, which may lie at another site", "energy_eV": -1.55, "lengths_Å": {"H118–O120": 5.23, "O120–H121": 0.96, "O117–H118": 0.98, "O117–Mo112": 2.17, "O120–H104": 1.59}, "stiff_vibrations_per_cm": [1661, 1666, 3078, 3404, 3620, 3846], "bonded_neighbours_Å": {"H104": "O100 1.01", "Mo112": "O113 1.68, O106 1.87, O117 2.17, Cl115 2.26, Cl116 2.29, Cl114 2.57", "O117": "H118 0.98, H119 1.00, Mo112 2.17", "H118": "O117 0.98", "O120": "H121 0.96, H122 0.97", "H121": "O120 0.96"}, "bader_charges_e": {"H104": 0.68, "Mo112": 2.63, "O117": -1.23, "H118": 0.65, "O120": -1.18, "H121": 0.59, "sum over the atoms from the gas": 0.12}, "gap_eV": {"r²SCAN+rVV10": 1.84, "HSE06-D3(BJ)": 2.74}, "dipole_e_Å": -0.38}, {"state": "the path's start", "is": "a minimum", "energy_eV": -0.99, "lengths_Å": {"H118–O120": 1.58, "H121–Cl116": 2.26, "Mo112–O117": 2.22, "O120–H121": 0.98, "O117–H118": 1.01, "Mo112–Cl116": 2.52}}, {"state": "the path's end", "is": "no minimum, but the point to which the atoms were dragged", "energy_eV": -0.64, "lengths_Å": {"H118–O120": 1.0, "H121–Cl116": 1.5, "Mo112–O117": 1.98, "O120–H121": 1.28, "O117–H118": 1.7, "Mo112–Cl116": 2.94}}, {"state": "the surface after the step", "is": "a minimum", "lengths_Å": {"Mo112–O117": 1.87}, "stiff_vibrations_per_cm": [3815], "bonded_neighbours_Å": {"Mo112": "O113 1.66, O106 1.85, O117 1.87, Cl115 2.27, Cl114 2.42", "O117": "H119 0.96, Mo112 1.87"}, "bader_charges_e": {"Mo112": 2.64, "O117": -1.05}, "gap_eV": {"r²SCAN+rVV10": 2.39, "HSE06-D3(BJ)": 3.6}, "band_edges_from_the_vacuum_eV": {"r²SCAN+rVV10": {"highest_filled": -7.71, "lowest_empty": -5.31}, "HSE06-D3(BJ)": {"highest_filled": -8.62, "lowest_empty": -5.02}}, "dipole_e_Å": 0.29}, {"state": "the first leaving gas", "is": "a molecule of HCl", "lengths_Å": {"H121–Cl116": 1.28}, "stiff_vibrations_per_cm": [2972], "bonded_neighbours_Å": {"Cl116": "H121 1.28", "H121": "Cl116 1.28"}, "bader_charges_e": {"Cl116": -0.29, "H121": 0.29}, "homo_lumo_gap_eV": {"r²SCAN+rVV10": 7.77, "HSE06-D3(BJ)": 8.29}}, {"state": "the second leaving gas", "is": "a molecule of H₂O", "lengths_Å": {"H118–O120": 0.96}, "stiff_vibrations_per_cm": [1642, 3810, 3913], "bonded_neighbours_Å": {"H118": "O120 0.96", "O120": "H118 0.96, H122 0.96"}, "bader_charges_e": {"H118": 0.57, "O120": -1.13}, "homo_lumo_gap_eV": {"r²SCAN+rVV10": 7.22, "HSE06-D3(BJ)": 7.97}}]}, "structures": {"about": "Positions in Å of the reacting groups and the atoms that hold them, with the vacuum along +z. The slab is periodic in its plane, so two bonded atoms may be printed a cell apart. The minima and saddles are r²SCAN+rVV10's.", "the path's start": "O106 3.32 2.15 14.23; Mo112 2.88 2.07 15.97; O113 1.51 3.02 16.03; Cl114 1.54 0.10 15.88; Cl115 4.34 3.63 16.78; Cl116 4.74 0.39 16.31; O117 2.62 1.68 18.14; H118 3.50 1.61 18.64; H119 2.16 0.85 18.28; O120 4.94 1.36 19.24; H121 5.30 0.97 18.42; H122 5.44 2.17 19.37", "the surface after the step": "O106 3.28 2.17 14.26; Mo112 2.66 2.60 15.95; O113 1.37 3.62 15.67; Cl114 1.84 0.33 15.83; Cl115 4.44 3.96 16.29; O117 2.51 2.21 17.77; H119 2.70 1.37 18.20"}, "notes_on_the_results": {"doubts": ["Another proposed path, which might be lower, came to nothing in DFT. The path has a hump, at which no saddle was found."]}, "run_times": ["search for the lowest product with the learned potential PET-MAD and D3(BJ), 2 runs (118 to 122 atoms): 448 to 896 s each on 16 vCPUs (AMD EPYC).", "first guesses at the step's saddles with the learned potential PET-MAD and D3(BJ), 2 runs (118 to 122 atoms): 315 to 645 s each on 16 vCPUs (AMD EPYC).", "relaxations with a learned potential, and not DFT, 3 runs (116 to 122 atoms): 19 to 62 s each on one shared H100.", "checks of the proposed structures with the learned potential PET-MAD and D3(BJ), 3 runs (118 to 122 atoms): 38 to 366 s each on 8 vCPUs (AMD EPYC, Intel Xeon).", "r²SCAN+rVV10 relaxation in our DFT code, with the learned potential PET-MAD choosing the steps, 16 runs (112 to 122 atoms): 32 to 187 s each on 16 vCPUs (AMD EPYC, AMD EPYC 9755, Intel Xeon).", "r²SCAN+rVV10 single point in our DFT code, with a search for lower electronic states, 20 runs (112 to 122 atoms): 43 to 271 s each on 16 vCPUs (AMD EPYC, Intel Xeon).", "r²SCAN+rVV10 relaxation of a molecule in our DFT code, with the learned potential PET-MAD choosing the steps, 4 runs (2 to 6 atoms): 12 to 47 s each on 8 vCPUs (AMD EPYC, Intel Xeon).", "r²SCAN+rVV10 single point of a molecule in our DFT code, with a search for lower electronic states, 7 runs (2 to 6 atoms): 15 to 65 s each on 8 vCPUs (AMD EPYC, Intel Xeon).", "search for the step's paths with the learned potential PET-MAD and D3(BJ) (122 atoms): 9,723 s on 16 vCPUs (AMD EPYC).", "searches for saddles and their ends with a learned potential, and not DFT, 3 runs (122 atoms): 19 to 213 s each on one shared H100.", "r²SCAN+rVV10 search for saddles and their ends in our DFT code, with the learned potential PET-MAD choosing the steps (122 atoms): 10,184 s on 16 vCPUs (AMD EPYC 9755).", "rev-vdW-DF2 single point in our DFT code, with a search for lower electronic states, 2 runs (116 to 117 atoms): 43 to 54 s each on 16 vCPUs (AMD EPYC).", "RPBE single point in our DFT code, with a search for lower electronic states, 2 runs (116 to 117 atoms): 33 to 83 s each on 16 vCPUs (AMD EPYC, Intel Xeon).", "HSE06-D3(BJ) single point in our DFT code, with a search for lower electronic states (117 atoms): 220 s on 16 vCPUs (AMD EPYC).", "ωB97M-V single point in our DFT code, with a search for lower electronic states (117 atoms): 865 s on 16 vCPUs (AMD EPYC).", "rev-vdW-DF2 single point of a molecule in our DFT code, with a search for lower electronic states, 3 runs (2 to 3 atoms): 11 to 30 s each on 8 vCPUs (AMD EPYC, Intel Xeon).", "RPBE single point of a molecule in our DFT code, with a search for lower electronic states, 3 runs (2 to 3 atoms): 6 to 37 s each on 8 vCPUs (AMD EPYC, Intel Xeon).", "HSE06-D3(BJ) single point of a molecule in our DFT code, with a search for lower electronic states, 3 runs (2 to 3 atoms): 12 to 28 s each on 8 vCPUs (AMD EPYC, Intel Xeon).", "ωB97M-V single point of a molecule in our DFT code, with a search for lower electronic states, 3 runs (2 to 3 atoms): 34 to 106 s each on 8 vCPUs (AMD EPYC, Intel Xeon).", "HSE06-D3(BJ) single point in our DFT code, with a search for lower electronic states (116 atoms): 12 s on one H200.", "ωB97M-V single point in our DFT code, with a search for lower electronic states (116 atoms): 27 s on one H200.", "rev-vdW-DF2 single points on 2 structures in our DFT code, with a search for lower electronic states (122 atoms): 86 s on 16 vCPUs (AMD EPYC).", "RPBE single points on 2 structures in our DFT code, with a search for lower electronic states (122 atoms): 88 s on 16 vCPUs (Intel Xeon).", "HSE06-D3(BJ) single points on 2 structures in our DFT code, with a search for lower electronic states (122 atoms): 418 s on 16 vCPUs (AMD EPYC).", "ωB97M-V single points on 2 structures in our DFT code, with a search for lower electronic states (122 atoms): 1,231 s on 16 vCPUs (AMD EPYC).", "r²SCAN+rVV10 single points on 2 structures in our DFT code, with a search for lower electronic states (122 atoms): 339 s on 16 vCPUs (AMD EPYC).", "r²SCAN+rVV10 force constants by finite differences in our DFT code, 3 runs (116 to 122 atoms): 366 to 578 s each on 16 vCPUs (AMD EPYC, Intel Xeon).", "r²SCAN+rVV10 force constants by finite differences in our DFT code, 3 runs (2 to 3 atoms): 35 to 93 s each on 8 vCPUs (AMD EPYC, Intel Xeon).", "single points of a molecule or a capped cluster in HSE06-D3(BJ), ωB97M-V, r²SCAN+rVV10, in a triple-zeta basis, in our DFT code, 6 runs (2 to 13 atoms): 4 to 42 s each on 8 vCPUs (AMD EPYC, Intel Xeon).", "CCSD(T) of a molecule or a capped cluster in a triple-zeta basis, with MP2 in a quadruple-zeta one, in our DFT code, 3 runs (7 to 13 atoms): 33 to 156 s each on 16 vCPUs (AMD EPYC, Intel Xeon).", "CCSD(T) of a molecule or a capped cluster in a triple-zeta basis, with MP2 in a quadruple-zeta one, in our DFT code, 3 runs (2 to 3 atoms): 4 to 12 s each on 8 vCPUs (AMD EPYC, Intel Xeon)."]}